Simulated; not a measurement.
{"formula": "SrMgAg2Al", "space_group": "I-4m2", "property": "Bader charges", "method": {"name": "r²SCAN, with Bader's analysis of the density", "program": "our DFT code", "known_error": "In our tests on over 100 crystals, our DFT code's and VASP's mean charges of an element differed by 0.01 e in the median, and by about 0.3 e at most, in perchlorates, where our DFT code's match a calculation with all the electrons."}, "notes": ["A Bader charge is not an oxidation state: in a salt it's usually smaller, and in an alloy it also counts how the atoms share the space.", "Our own script averages the atoms' charges, and gives any maximum of the density on a bond between two like atoms of a non-metal or metalloid to those atoms.", "Electrons between the atoms, as in an electride, count as an atom's unless the density has a maximum there."], "structure": {"cell": {"a": 4.433, "c": 11.892}, "sites": [["Sr", "2a", 0, 0, 0], ["Mg", "2c", 0, 0.5, 0.25], ["Ag", "4e", 0, 0, 0.3822], ["Al", "2d", 0, 0.5, 0.75]], "relaxed_in": "r²SCAN", "starting_structure": "a calculated one from the Alexandria database"}, "values": {"mean_charges_e": {"Sr": 1.39, "Mg": 1.42, "Ag": -1.62, "Al": 0.43}, "mean_basin_volumes_Å3": {"Sr": 20.6, "Mg": 8.0, "Ag": 34.2, "Al": 19.9}}, "ground_state": {"method": "r²SCAN", "program": "our DFT code", "energy_above_hull_meV_per_atom": 36, "magnetic_order": "none"}, "run_times": {"this_property": ["Our DFT code, r²SCAN single point with Bader charges (5 atoms, 864 k-points): 18 s on 4 vCPUs (AMD EPYC)."]}}